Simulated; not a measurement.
{"material": "ZrO2 with Cd on 3.12% of the cation sites and compensating vacancies on 1.56% of the O sites, stress-free", "wanted": "its permittivity, stiffness and piezoelectric constants", "series": ["ZrO2 with 1 X on cation sites and 1 anion vacancy, in a cell of 32 formula units, stress-free: the element X changes", "Fluorite oxides with 1 Cd on cation sites and 1 anion vacancy, in a cell of 32 formula units, stress-free: the host changes", "ZrO2 with n Cd on cation sites and n anion vacancies, in a cell of 32 formula units, stress-free: the number n changes"], "method": "Plane-wave PAW DFT in our DFT code, at 0 K, in a neutral periodic cell of 32 formula units, Zr31CdO63, with a smooth cutoff centred at 570 eV (510 in HSE06). Structures were searched with the learned potential PET-MAD, and relaxed on the forces of r²SCAN+rVV10. The cations are in one fixed quasi-random arrangement. Vacancies and guest anions are on the lowest sites that a search of each stress-free phase found. The search for the tetragonal phase leans against forms in which Hf and Zr lose their eighth bond, so such a form can lie lower. The cell's edges are relaxed and its angles held, but for the monoclinic one. Values in r²SCAN, PBEsol, LDA and HSE06 are each relaxed again in that functional, on its own lattice. Gaps are between the last filled and the first empty level on four k-points that include Γ, after a search for lower electronic states. Optical permittivities and Born charges are by perturbation theory, on k-points that our DFT code refines. The ions' harmonic response, the stiffness and the Berry phases are by finite differences on the k-point (¼, ¼, ¼), and in HSE06 on those four points.", "definitions": "Permittivities are relative and at fixed strain, stiffnesses are at fixed field, and piezoelectric constants are the proper ones. All are those of one domain, with no part from moving walls, hopping defects or a change of phase. Axes 1, 2 and 3 are x, y and z, which lie along or near each cell's a, b and c. In the polar phase a is the long axis, and c points along the polarisation as counted from the fluorite structure. The tetragonal phase has a cell like the fluorite's, and its fourfold axis is that of its largest shift, which is usually a. d33f is along c, with the plane across it clamped. A mean is a third of the trace. The effective polar frequency is that at which one vibration with all the Born charges' strength would give the ions' part of the permittivity. The shifts are means along axis 3, for a field or a strain along it, and linearity is tested only there. Coordinations are Hoppe's effective ones.", "known_errors": ["Mean errors of r²SCAN+rVV10 against measurements at room temperature, with marks that were set beforehand: monoclinic and polar fluorites' static permittivity, 17% on 4 values (mark 25%); bulk yttria-stabilised zirconia's static permittivity, 21% on 4 values (mark 20%) and 44% on 1 change with doping, which misses; doped tetragonal and cubic films' static permittivity, 41% on 6 values (mark 25%), which misses; yttria-stabilised zirconia's optical permittivity, 9% on 1 value (mark 10%).", "For HfO2 and its alloys alone, the sizes were off by these amounts: static permittivity −31 to +145% (8 values).", "For ZrO2 and its alloys alone, the sizes were off by these amounts: static permittivity −11 to +27% (6 values); optical permittivity +9% (1 value).", "Laboratories differ by up to about half on these permittivities. Stiffnesses, piezoelectric constants, strained films and uncompensated vacancies weren't checked against measurements.", "Against denser k-meshes, in one or two doped cells, the semilocal permittivities, stiffnesses and e33 moved by 0.2% at most, and the shears' e by under 2%, but the one k-point splits tetragonal HfO2's two equal principal values by up to 6%.", "In 16 polar cells VASP, along our DFT code's patterns of shifts, differed on average by 2.9% in the ions' part of ε33, 3.7% in e33 and 0.6% in C33.", "In 3 doped hafnias, the standard deviation between two or three quasi-random arrangements was 0 to 2% in the monoclinic phase's mean static permittivity, 1 to 5% in the polar one's, 18 to 39% in the tetragonal one's and 7 to 43% in e33.", "In 5 doped zirconias, the standard deviation between two or three quasi-random arrangements was 0 to 1% in the monoclinic phase's mean static permittivity, 1 to 10% in the polar one's, 2 to 7% in the tetragonal one's and 3 to 32% in e33."], "phases": {"polar orthorhombic (Pca2₁)": {"mean_static_permittivity": {"r²SCAN+rVV10": 24.9, "r²SCAN": 25.7, "PBEsol": 26.2, "LDA": 24.5, "HSE06": 24.7}, "static_permittivity_11_22_33": {"r²SCAN+rVV10": [21.4, 26.2, 27.1], "r²SCAN": [21.9, 27.2, 28.0], "PBEsol": [22.6, 28.1, 27.9], "LDA": [21.2, 26.1, 26.2], "HSE06": [21.0, 26.1, 26.9]}, "mean_optical_permittivity": {"r²SCAN+rVV10": 5.03, "r²SCAN": 5.0, "PBEsol": 5.49, "LDA": 5.47, "HSE06": 4.65}, "e33_C_per_m2": {"r²SCAN+rVV10": -1.46, "r²SCAN": -1.26, "PBEsol": -1.36, "LDA": -1.59, "HSE06": -1.18}, "e31_C_per_m2": {"r²SCAN+rVV10": -1.4, "r²SCAN": -1.67, "PBEsol": -1.32, "LDA": -0.94, "HSE06": -1.74}, "e32_C_per_m2": {"r²SCAN+rVV10": -1.84, "r²SCAN": -1.82, "PBEsol": -1.73, "LDA": -1.68, "HSE06": -1.72}, "e15_C_per_m2": {"r²SCAN+rVV10": -0.19, "r²SCAN": -0.25, "PBEsol": -0.19, "LDA": -0.11, "HSE06": -0.27}, "e24_C_per_m2": {"r²SCAN+rVV10": 0.68, "r²SCAN": 0.68, "PBEsol": 0.72, "LDA": 0.73, "HSE06": 0.6}, "d33_pm_per_V": {"r²SCAN+rVV10": -2.2, "r²SCAN": -1.4, "PBEsol": -2.1, "LDA": -3.1, "HSE06": -1.1}, "d31_pm_per_V": {"r²SCAN+rVV10": -1.8, "r²SCAN": -3.2, "PBEsol": -1.7, "LDA": 0.0, "HSE06": -3.7}, "d32_pm_per_V": {"r²SCAN+rVV10": -3.6, "r²SCAN": -3.3, "PBEsol": -3.5, "LDA": -3.4, "HSE06": -2.8}, "d15_pm_per_V": {"r²SCAN+rVV10": -2.4, "r²SCAN": -3.2, "PBEsol": -2.5, "LDA": -1.3, "HSE06": -3.6}, "d24_pm_per_V": {"r²SCAN+rVV10": 8.4, "r²SCAN": 8.6, "PBEsol": 9.6, "LDA": 9.2, "HSE06": 7.3}, "d33f_pm_per_V": {"r²SCAN+rVV10": -3.96, "r²SCAN": -3.39, "PBEsol": -3.81, "LDA": -4.33, "HSE06": -3.05}, "C11_C22_C33_GPa": {"r²SCAN+rVV10": [363, 370, 368], "r²SCAN": [342, 370, 372], "PBEsol": [350, 358, 356], "LDA": [384, 375, 368], "HSE06": [340, 386, 387]}, "C23_C13_C12_GPa": {"r²SCAN+rVV10": [125, 113, 144], "r²SCAN": [125, 105, 134], "PBEsol": [124, 114, 142], "LDA": [131, 131, 162], "HSE06": [129, 103, 133]}, "C44_C55_C66_GPa": {"r²SCAN+rVV10": [81, 82, 115], "r²SCAN": [80, 76, 110], "PBEsol": [76, 77, 109], "LDA": [80, 85, 118], "HSE06": [83, 75, 111]}, "Hill_bulk_and_shear_moduli_GPa": {"r²SCAN+rVV10": [207, 102], "r²SCAN": [201, 99], "PBEsol": [203, 96], "LDA": [219, 102], "HSE06": [204, 101]}, "gap_eV": {"r²SCAN+rVV10": 3.54, "r²SCAN": 3.62, "PBEsol": 3.15, "LDA": 3.11, "HSE06": 4.73}, "lattice_constants_A": {"r²SCAN+rVV10": [5.271, 5.061, 5.101], "r²SCAN": [5.287, 5.073, 5.116], "PBEsol": [5.257, 5.051, 5.089], "LDA": [5.213, 5.017, 5.049], "HSE06": [5.268, 5.059, 5.101]}, "what_explains_them_in_r²SCAN+rVV10": {"volume_per_cation_site_A3": 34.02, "density_g_per_cm3": 6.022, "by_element": {"Cd": {"coordination": 5.7, "bond_A": 2.277, "bader_charge_e": 1.33, "mean_born_charge_e": 2.5, "shift_against_O_pm_per_MV_per_cm": 0.9, "shift_against_O_pm_per_percent_of_strain": -1.86}, "Zr": {"coordination": 6.7, "bond_A": 2.143, "bader_charge_e": 2.69, "mean_born_charge_e": 5.35, "shift_against_O_pm_per_MV_per_cm": 0.93, "shift_against_O_pm_per_percent_of_strain": -1.1}, "O": {"coordination": 3.4, "bond_A": 2.144, "bader_charge_e": -1.34, "mean_born_charge_e": -2.67}}, "largest_shear_stress_that_the_held_shape_leaves_GPa": 0.4, "anions'_mean_polar_shift_A": 0.28, "vacancies'_and_guest_anions'_sites": [{"what": "anion vacancy", "bonded_sites": ["Cd", "Zr", "Zr"], "nearest_dopant_A": 2.0}], "effective_polar_frequency_per_cm": 303, "ions'_part_of_the_permittivity_33": {"linear": 22.2, "between fields of ±1 MV/cm": 22.2}, "with_the_ions_clamped": {"e33_C_per_m2": 0.62, "C33_GPa": 413}, "ions'_part_of_e33_C_per_m2": {"linear": -2.08, "between strains of ±0.5%": -2.08}}}, "tetragonal (P4₂/nmc)": {"mean_static_permittivity": {"r²SCAN+rVV10": 46.6, "r²SCAN": 54.4, "PBEsol": 50.2, "LDA": 39.3, "HSE06": 51.8}, "static_permittivity's_principal_values": {"r²SCAN+rVV10": [19.4, 58.8, 61.8], "r²SCAN": [19.3, 70.5, 73.5], "PBEsol": [20.8, 63.9, 65.9], "LDA": [21.2, 47.4, 49.3], "HSE06": [19.5, 66.9, 68.9]}, "mean_optical_permittivity": {"r²SCAN+rVV10": 5.07, "r²SCAN": 5.04, "PBEsol": 5.55, "LDA": 5.56, "HSE06": 4.7}, "Hill_bulk_and_shear_moduli_GPa": {"r²SCAN+rVV10": [189, 72]}, "gap_eV": {"r²SCAN+rVV10": 4.03, "r²SCAN": 4.06, "PBEsol": 3.56, "LDA": 3.57, "HSE06": 5.18}, "lattice_constants_A": {"r²SCAN+rVV10": [5.194, 5.089, 5.089], "r²SCAN": [5.219, 5.1, 5.1], "PBEsol": [5.174, 5.076, 5.076], "LDA": [5.108, 5.038, 5.038], "HSE06": [5.196, 5.083, 5.083]}, "share_of_Hf_and_Zr_with_eight_bonds_of_those_that_vacancies_allow": {"r²SCAN+rVV10": 1.0, "r²SCAN": 1.0, "PBEsol": 1.0, "LDA": 1.0, "HSE06": 1.0}, "what_explains_them_in_r²SCAN+rVV10": {"volume_per_cation_site_A3": 33.62, "density_g_per_cm3": 6.094, "by_element": {"Cd": {"coordination": 6.3, "bond_A": 2.298, "bader_charge_e": 1.35, "mean_born_charge_e": 2.57, "shift_against_O_pm_per_MV_per_cm": 2.3}, "Zr": {"coordination": 6.7, "bond_A": 2.154, "bader_charge_e": 2.69, "mean_born_charge_e": 5.43, "shift_against_O_pm_per_MV_per_cm": 2.2}, "O": {"coordination": 3.4, "bond_A": 2.157, "bader_charge_e": -1.35, "mean_born_charge_e": -2.71}}, "largest_shear_stress_that_the_held_shape_leaves_GPa": 0.5, "anions'_mean_tetragonal_shift_along_a_b_c_A": [0.25, 0.0, 0.0], "vacancies'_and_guest_anions'_sites": [{"what": "anion vacancy", "bonded_sites": ["Cd", "Zr", "Zr", "Zr"], "nearest_dopant_A": 2.1}], "effective_polar_frequency_per_cm": 212, "ions'_part_of_the_permittivity_33": {"linear": 55.1, "between fields of ±1 MV/cm": 55.0}}}, "monoclinic (P2₁/c)": {"mean_static_permittivity": {"r²SCAN+rVV10": 19.6, "r²SCAN": 19.9, "PBEsol": 20.4, "LDA": 19.3, "HSE06": 19.2}, "static_permittivity's_principal_values": {"r²SCAN+rVV10": [16.1, 20.6, 21.9], "r²SCAN": [16.6, 21.0, 22.2], "PBEsol": [16.9, 21.5, 22.9], "LDA": [15.9, 20.2, 21.7], "HSE06": [16.3, 20.0, 21.2]}, "mean_optical_permittivity": {"r²SCAN+rVV10": 4.85, "r²SCAN": 4.82, "PBEsol": 5.27, "LDA": 5.26, "HSE06": 4.48}, "Hill_bulk_and_shear_moduli_GPa": {"r²SCAN+rVV10": [173, 88]}, "gap_eV": {"r²SCAN+rVV10": 3.93, "r²SCAN": 4.01, "PBEsol": 3.5, "LDA": 3.47, "HSE06": 5.15}, "lattice_constants_A": {"r²SCAN+rVV10": [5.304, 5.138, 5.231], "r²SCAN": [5.338, 5.161, 5.227], "PBEsol": [5.307, 5.137, 5.212], "LDA": [5.254, 5.094, 5.18], "HSE06": [5.33, 5.158, 5.201]}, "what_explains_them_in_r²SCAN+rVV10": {"angles_deg": [90.0, 90.0, 99.3], "volume_per_cation_site_A3": 35.17, "density_g_per_cm3": 5.825, "by_element": {"Cd": {"coordination": 5.7, "bond_A": 2.256, "bader_charge_e": 1.33, "mean_born_charge_e": 2.47, "shift_against_O_pm_per_MV_per_cm": 0.55}, "Zr": {"coordination": 6.6, "bond_A": 2.139, "bader_charge_e": 2.68, "mean_born_charge_e": 5.28, "shift_against_O_pm_per_MV_per_cm": 0.58}, "O": {"coordination": 3.4, "bond_A": 2.142, "bader_charge_e": -1.34, "mean_born_charge_e": -2.64}}, "vacancies'_and_guest_anions'_sites": [{"what": "anion vacancy", "bonded_sites": ["Cd", "Zr", "Zr"], "nearest_dopant_A": 2.1}], "effective_polar_frequency_per_cm": 346, "ions'_part_of_the_permittivity_33": {"linear": 15.6, "between fields of ±1 MV/cm": 15.7}}}}, "changes": {"from": "ZrO2, stress-free", "the polar phase's mean static permittivity": {"r²SCAN+rVV10": -0.1, "r²SCAN": -0.1, "PBEsol": -0.2, "LDA": 0.0, "HSE06": -0.1, "methods_agree_on_the_sign": "too close to tell"}, "the polar phase's e33, in C/m²": {"r²SCAN+rVV10": 0.2, "r²SCAN": 0.22, "PBEsol": 0.2, "LDA": 0.19, "HSE06": 0.23, "methods_agree_on_the_sign": "yes"}, "the polar phase's d33 with its plane clamped, in pm/V": {"r²SCAN+rVV10": 0.47, "r²SCAN": 0.51, "PBEsol": 0.48, "LDA": 0.43, "HSE06": 0.51, "methods_agree_on_the_sign": "yes"}, "the tetragonal phase's mean static permittivity": {"r²SCAN+rVV10": -2.1, "r²SCAN": -2.4, "PBEsol": -1.3, "LDA": -0.9, "HSE06": -0.5, "methods_agree_on_the_sign": "yes"}, "the monoclinic phase's mean static permittivity": {"r²SCAN+rVV10": -0.2, "r²SCAN": -0.2, "PBEsol": -0.2, "LDA": -0.2, "HSE06": 0.0, "methods_agree_on_the_sign": "too close to tell"}}, "r²SCAN+rVV10_structure_of_the_polar_phase": {"cell_A": [[10.542, 0.0, 0.0], [0.0, 10.122, 0.0], [0.0, 0.0, 10.202]], "fractional_positions": {"Cd": "0.9854 0.9929 0.9947", "Zr": "0.9831 0.9912 0.5030; 0.0136 0.7599 0.7532; 0.0134 0.7597 0.2496; 0.9849 0.4877 0.9979; 0.9828 0.4954 0.5031; 0.0151 0.2585 0.7465; 0.0086 0.2652 0.2661; 0.7664 0.9892 0.7499; 0.7683 0.9894 0.2491; 0.7360 0.7596 0.0017; 0.7340 0.7592 0.5005; 0.7652 0.4902 0.7514; 0.7648 0.4936 0.2481; 0.7348 0.2556 0.0008; 0.7319 0.2563 0.4996; 0.4835 0.9891 0.0011; 0.4828 0.9900 0.5007; 0.5161 0.7579 0.7503; 0.5150 0.7595 0.2515; 0.4894 0.4946 0.9985; 0.4838 0.4917 0.4980; 0.5173 0.2575 0.7484; 0.5157 0.2571 0.2499; 0.2632 0.9875 0.7538; 0.2623 0.9892 0.2527; 0.2333 0.7582 0.0010; 0.2324 0.7585 0.5005; 0.2648 0.4949 0.7467; 0.2643 0.4914 0.2456; 0.2518 0.2619 0.9882; 0.2360 0.2574 0.4983", "O": "0.8610 0.8475 0.8685; 0.8829 0.8537 0.6232; 0.8661 0.8576 0.3770; 0.8734 0.8420 0.1307; 0.9346 0.5855 0.8192; 0.8151 0.5906 0.5712; 0.9315 0.5905 0.3217; 0.8147 0.5839 0.0651; 0.8673 0.3508 0.8754; 0.8829 0.3562 0.6241; 0.8640 0.3574 0.3769; 0.8890 0.3545 0.1271; 0.9314 0.0900 0.7968; 0.8119 0.0869 0.5629; 0.9349 0.0901 0.3200; 0.8244 0.0987 0.0783; 0.6141 0.8935 0.8760; 0.6325 0.8930 0.6248; 0.6151 0.8937 0.3753; 0.6315 0.8967 0.1249; 0.6808 0.6564 0.8196; 0.5649 0.6597 0.5678; 0.6822 0.6593 0.3196; 0.5663 0.6605 0.0721; 0.6170 0.3928 0.8736; 0.6337 0.3932 0.6240; 0.6144 0.3936 0.3736; 0.6368 0.3918 0.1239; 0.6808 0.1565 0.8222; 0.5649 0.1582 0.5710; 0.6821 0.1591 0.3191; 0.5642 0.1580 0.0700; 0.3673 0.8547 0.8761; 0.3821 0.8563 0.6264; 0.3654 0.8547 0.3762; 0.3837 0.8560 0.1256; 0.4329 0.5913 0.8194; 0.3164 0.5909 0.5689; 0.4308 0.5889 0.3165; 0.3147 0.5849 0.0667; 0.3709 0.3596 0.8687; 0.3848 0.3554 0.6211; 0.3631 0.3562 0.3699; 0.3900 0.3572 0.1200; 0.4265 0.0955 0.8265; 0.3145 0.0906 0.5726; 0.4306 0.0908 0.3219; 0.3039 0.0898 0.0716; 0.1222 0.8875 0.8732; 0.1318 0.8949 0.6254; 0.1146 0.8929 0.3771; 0.1368 0.8868 0.1298; 0.1820 0.6573 0.8211; 0.0666 0.6597 0.5726; 0.1833 0.6570 0.3218; 0.0701 0.6478 0.0765; 0.1205 0.3932 0.8745; 0.1352 0.3934 0.6231; 0.1143 0.3980 0.3747; 0.1333 0.3580 0.1218; 0.1761 0.1548 0.8299; 0.0655 0.1637 0.5635; 0.1781 0.1587 0.3165"}}, "run_times": ["one phase's search with PET-MAD, and its r²SCAN+rVV10 relaxations in our DFT code, 6 runs (95 atoms): 280 to 880 s each on 8 vCPUs (AMD EPYC).", "r²SCAN+rVV10 relaxations and responses to fields and strains, for 3 phases, in our DFT code (95 atoms): 3,342 s on 16 vCPUs (AMD EPYC).", "the phases relaxed again in r²SCAN, in our DFT code, with steps from PET-MAD (95 atoms): 193 s on 8 vCPUs (AMD EPYC).", "r²SCAN relaxations and responses to fields and strains, for 3 phases, in our DFT code (95 atoms): 1,519 s on 16 vCPUs (AMD EPYC).", "the phases relaxed again in PBEsol, in our DFT code, with steps from PET-MAD (95 atoms): 144 s on 8 vCPUs (AMD EPYC).", "PBEsol relaxations and responses to fields and strains, for 3 phases, in our DFT code (95 atoms): 1,063 s on 16 vCPUs (AMD EPYC).", "the phases relaxed again in LDA, in our DFT code, with steps from PET-MAD (95 atoms): 135 s on 8 vCPUs (AMD EPYC).", "LDA relaxations and responses to fields and strains, for 3 phases, in our DFT code (95 atoms): 1,140 s on 16 vCPUs (AMD EPYC).", "HSE06 relaxations and responses to fields and strains, for 3 phases, in our DFT code (95 atoms): 359 s on one H200."]}